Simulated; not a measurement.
{"formula": "Sc2CBr2", "space_group": "P-3m1", "property": "orbital make-up of the electronic states", "method": {"name": "r²SCAN+rVV10, with Löwdin's projections of the states", "program": "our DFT code", "known_error": "In our tests on 61 crystals, our DFT code and VASP agreed within 0.05 eV on a centre and 1 point on a share nine times in ten, but another choice of orbitals often changes a share by 10 to 60% of itself, and typically moves a centre by 0.1 eV, or by 0.3 for an early metal's d and 0.7 for a metal's p."}, "notes": ["Our DFT code projects the states on free atoms' orbitals, made orthogonal by Löwdin's method, and our own script averages over energy, so counts and shares are approximate.", "A shell's centre is the mean energy of the middle 80% of its filled states, over all its element's atoms, and its marks are the means around their 10% and 90% points. Its count includes its share of the bonds, so a formally empty shell has one too.", "Energies are from the valence-band top, and states are counted down to −17 eV. A shell may have gaps between its marks, so its centre is a mean and needn't be a level. Weight in a distant band can pull a mark far out, and the centre too.", "The shares of the highest filled and the lowest empty state are means over any states that are degenerate with them. Those within 0.3 eV can differ, since a flatter band nearby can outweigh that state.", "The rest of the states lies in shells that aren't named, such as most elements' outer s, or in no orbital, as between the atoms. Most metals' empty p shells aren't projected on, so their neighbours' counts and shares take in part of that weight.", "The d shell of Sc is wide enough to take in part of the neighbours' states, so its weight in the filled states can be too high.", "These states are calculated without spin–orbit coupling, which would split Br 4p."], "caution": "The crystal's structure or ground state is in some doubt; see the notes after the results.", "structure": {"cell": {"a": 3.504, "c": 9.359}, "sites": [["Sc", "2d", "1/3", "2/3", 0.1294], ["C", "1a", 0, 0, 0], ["Br", "2d", "1/3", "2/3", 0.6756]], "relaxed_in": "r²SCAN+rVV10", "starting_structure": "a calculated one from the Open Quantum Materials Database"}, "values": {"filled_shells": {"Sc 3d": {"electrons_per_atom": 1.7, "centre_eV": null, "lower_mark_eV": null, "upper_mark_eV": -0.6}, "C 2p": {"electrons_per_atom": 3.6, "centre_eV": -1.02, "lower_mark_eV": -2.5, "upper_mark_eV": -0.5}, "Br 4p": {"electrons_per_atom": 5.4, "centre_eV": -3.23, "lower_mark_eV": -4.6, "upper_mark_eV": -1.7}}, "shares_within_0.3_eV_of_the_valence_band_top_percent": {"C 2p": 45, "Br 4p": 27, "Sc 3d": 27, "the rest": 1}, "shares_within_0.3_eV_of_the_conduction_band_bottom_percent": {"Sc 3d": 92, "Br 4p": 4, "C 2p": 1, "the rest": 3}, "shares_of_the_highest_filled_state_percent": {"C 2p": 42, "Br 4p": 36, "Sc 3d": 21, "the rest": 1}, "shares_of_the_lowest_empty_state_percent": {"Sc 3d": 95, "Br 4p": 2, "the rest": 3}}, "ground_state": {"method": "r²SCAN+rVV10", "program": "our DFT code", "energy_above_hull_meV_per_atom": 0, "magnetic_order": "none"}, "notes_on_the_results": {"notes": ["Part of Sc 3d lies far down, among the s bands, which pull its lower mark down to −8.0 eV, and can pull its centre too, which comes out at −2.21 eV, so neither is given as a value.", "The remaining notes are on the crystal's structure and ground state.", "At its size, the gap in r²SCAN+rVV10 is typically 20 to 40% too narrow, by our tests, and can be under half the real one."]}, "run_times": {"this_property": ["Our DFT code, r²SCAN+rVV10 single point with density of states (5 atoms, 300 k-points, 1,944-point k-mesh for the density of states): 5 s on 16 vCPUs (AMD EPYC)."]}}